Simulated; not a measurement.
{"formula": "MnAsSe", "space_group": "Pmn2_1", "property": "band gap", "method": {"name": "HSE06, without phonons or spin–orbit coupling", "program": "dft", "known_error": "In our tests HSE06 left no gap in two magnets that are measured to have one of about 1 eV or more."}, "notes": ["The calculation keeps the crystal's symmetry, so it could miss a gap that needs orbitals or charges to order, or atoms to pair.", "The remaining notes are on the crystal's structure and ground state.", "r²SCAN can give a metal moments that are too large, or that the real one lacks, and can choose the wrong order.", "r²SCAN's large moments on Mn made several metals' volumes over 5% too large in our tests."], "caution": "The crystal's structure or ground state is in some doubt; see the notes after the results.", "values": {"band_gap_eV": 0.0}, "structure": {"cell": {"a": 3.822, "b": 5.132, "c": 6.274}, "sites": [["Mn", "2a", 0, 0.2527, 0], ["As", "2a", 0, 0.4442, 0.3793], ["Se", "2a", 0, 0.0663, 0.614]], "relaxed_in": "r²SCAN", "starting_structure": "a calculated one from the Alexandria database"}, "ground_state": {"method": "r²SCAN", "program": "dft", "energy_above_hull_meV_per_atom": 168, "band_gap_eV": 0.0, "magnetic_order": "antiferromagnetic"}, "notes_on_the_results": {"notes": ["The remaining notes are on the crystal's structure and ground state.", "The crystal's relaxation moved far from the starting structure."]}, "run_times": {"this_property": ["HSE06 single point with band energies, 2 runs (12 atoms, 72 k-points, bands at 5 k-points, spin-polarised): 69 to 75 s each on 16 vCPUs (AMD EPYC).", "PBEsol+U single point, 2 runs (12 atoms, 18 k-points, spin-polarised): 7 to 8 s each on 4 vCPUs.", "PBEsol+U search for the lowest filling of the orbitals (12 atoms, 18 k-points, spin-polarised, light settings): 22 s on 4 vCPUs (AMD EPYC).", "Together these used 41 vCPU-minutes."]}}